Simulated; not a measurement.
{"material": "amorphous Ge₃₀Te₄₃Se₂₇", "nominal_atomic_percent": {"Ge": 30.0, "Se": 27.0, "Te": 43.0}, "how_its_cells_were_made": "A learned potential (a NEP) cooled 6 melts of about 100 atoms (starting temperature 1200 K) at 0.7 K/ps, under 0.3 GPa, and another, PET-MAD, annealed them. VASP, in r²SCAN+rVV10 without spin, then relaxed each glass's atoms and volume at 0 K. The melts were cooled under a load, which was chosen to bring six trial glasses near their measured densities. So fast a quench leaves more disorder than a real glass has, and the composition may really crystallise or unmix.", "cell": "Number 5 of 6. One cell's values scatter about the glass's.", "atoms_in_the_cell": {"Ge": 30, "Se": 27, "Te": 43}, "structure": {"method": "A learned potential's quench, last relaxed in r²SCAN+rVV10 by our DFT code.", "cubic_cell_side_angstrom": 14.919, "positions_angstrom": {"Ge": [[7.15, 9.05, 0.04], [10.78, 4.83, 8.99], [14.03, 3.94, 10.72], [12.89, 0.6, 2.44], [13.72, 11.31, 5.95], [8.45, 3.65, 6.25], [1.92, 4.33, 0.77], [11.66, 8.21, 6.4], [7.07, 0.84, 12.69], [7.96, 3.32, 10.35], [14.59, 14.05, 14.29], [4.0, 6.77, 6.94], [4.52, 8.65, 4.18], [2.37, 14.28, 12.96], [1.25, 10.96, 12.66], [1.01, 1.31, 8.68], [9.82, 3.25, 2.63], [6.5, 8.43, 11.23], [2.45, 5.27, 4.49], [4.07, 12.42, 3.24], [9.54, 10.37, 10.8], [1.16, 13.09, 3.89], [4.74, 6.59, 1.28], [0.25, 8.52, 10.8], [9.22, 12.18, 0.48], [11.2, 10.12, 3.05], [7.04, 0.03, 8.86], [3.47, 7.65, 9.22], [13.68, 4.05, 2.7], [4.2, 0.1, 10.0]], "Se": [[7.03, 6.75, 0.6], [0.23, 14.37, 11.97], [5.34, 1.73, 8.71], [6.67, 3.26, 12.41], [3.32, 12.1, 12.94], [1.78, 14.87, 0.27], [14.81, 1.95, 2.8], [3.41, 5.7, 14.44], [3.86, 1.01, 12.18], [1.18, 6.94, 9.3], [0.99, 12.22, 6.11], [8.85, 8.06, 11.14], [2.05, 11.47, 2.38], [3.52, 8.51, 1.92], [5.65, 9.62, 13.19], [10.86, 12.32, 2.32], [1.46, 8.59, 12.86], [2.45, 7.8, 5.4], [3.38, 4.5, 6.77], [0.34, 5.73, 2.0], [12.87, 4.27, 4.98], [9.91, 4.67, 11.16], [13.12, 5.35, 9.0], [5.71, 13.21, 9.86], [13.87, 13.34, 2.9], [3.07, 14.5, 3.98], [2.23, 14.19, 9.02]], "Te": [[7.07, 1.71, 5.13], [13.29, 7.23, 4.54], [13.2, 9.7, 7.89], [0.5, 11.04, 10.13], [0.56, 2.95, 14.0], [4.95, 6.35, 11.0], [11.69, 4.18, 1.06], [3.6, 10.24, 9.29], [5.09, 4.84, 3.27], [10.94, 8.14, 1.41], [9.67, 9.62, 14.33], [14.35, 11.46, 14.45], [9.08, 11.44, 8.44], [9.04, 0.87, 14.66], [12.6, 7.92, 10.99], [6.3, 9.55, 8.92], [6.98, 10.27, 2.38], [9.45, 5.17, 4.36], [0.29, 4.26, 6.23], [9.89, 9.76, 5.25], [6.1, 12.74, 1.6], [6.33, 6.98, 5.7], [14.19, 5.23, 12.97], [11.97, 10.56, 11.79], [3.39, 2.8, 2.28], [11.98, 13.27, 5.9], [11.32, 13.14, 8.54], [10.66, 1.0, 3.76], [10.4, 2.63, 7.62], [13.38, 0.89, 8.59], [4.76, 11.06, 5.31], [7.79, 3.01, 1.08], [8.02, 14.45, 6.48], [1.59, 3.31, 10.15], [9.77, 6.84, 7.6], [12.42, 0.52, 14.76], [8.18, 11.96, 12.38], [8.91, 0.66, 10.58], [7.0, 5.06, 7.92], [12.52, 1.86, 11.01], [10.53, 13.27, 13.22], [1.24, 1.68, 6.09], [13.8, 9.89, 3.67]]}}, "density": {"method": "The volume that VASP's r²SCAN+rVV10 gave after the learned potential's quench.", "known_error": "It was about 4% under the measured density in 32 chalcogenide glasses and films.", "g_per_cm3": 4.9}, "thermal_conductivity": {"method": "Calculated by the harmonic theory of Allen and Feldman, in r²SCAN+rVV10 without spin, by our plane-wave PAW DFT code. That relaxed the cell's atoms again at its volume, to 0.003 eV/Å, and found its force constants by perturbation theory, at 300 eV and Γ. They were interpolated to 4×4×4 wavevectors, with the long-ranged forces of the Born charges. A mode's diffusivity sums its couplings to the others by the heat flux, and we gave that sum's delta function a Gaussian's standard deviation of 0.33 meV, which is four spacings of the lower half of the modes. The modes have Bose–Einstein statistics, and the structure is frozen at every temperature. Anharmonicity, the long free paths of sound waves, any electrons' heat and a film's interfaces are left out.", "known_error": "It usually reads low, and it failed its check on changes. For about 35 chalcogenide glasses and films at room temperature, it gave a median of about 0.75 of the measured value, and 0.6 to 1.15 for eight in ten. Most bulk selenides read about 0.7, as did Ge₂Sb₂Te₅, the best-measured film, while one laboratory's films and two Te-rich glasses mostly read high. It followed the changes among bulk Ge–Ga–Se glasses, but among like tellurides it did worse than assuming none. Other temperatures are unchecked, and many such glasses soften or crystallise below 600 K.", "at_300_k_w_per_m_k": 0.127, "along_x_y_and_z_at_300_k_w_per_m_k": [0.137, 0.113, 0.132], "by_temperature_w_per_m_k": {"100 K": 0.118, "150 K": 0.123, "200 K": 0.126, "250 K": 0.127, "300 K": 0.127, "400 K": 0.128, "500 K": 0.128, "600 K": 0.129}}, "dielectric_response": {"method": "Perturbation theory in r²SCAN+rVV10 by our DFT code, on one shifted k-point, with the ions' part from the harmonic modes at Γ. One soft mode can dominate that part in a cell.", "known_error": "These weren't checked against measurements, and defect levels in a quenched cell's gap can inflate them. In 99 chalcogenide cells the electronic constant was a median 6% above that of a method in VASP, and the static one 9%. In this cell, the program warned that the k-points may be too few for this response.", "electronic_dielectric_constant": 11.1, "static_dielectric_constant": 20.4, "mean_born_charges_e": {"Ge": 2.25, "Se": -1.73, "Te": -0.48}}, "run_times": ["r²SCAN+rVV10 relaxation, perturbation theory with a field and Allen–Feldman sums in our DFT code (100 atoms): 3,088 s on 16 vCPUs (AMD EPYC)."]}